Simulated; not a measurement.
{"material": "amorphous Hf₆₄Si₂₀Zr₁₆ oxynitride with 12% N", "family": "amorphous high-κ oxides", "design": {"base": "Hf", "second": "Zr", "second_percent": 16, "third": "Si", "third_percent": 20, "fourth": null, "fourth_percent": 0, "nitrogen": 12}, "nominal_atomic_percent": {"Hf": 22.17, "N": 7.84, "O": 57.52, "Si": 6.93, "Zr": 5.54}, "method": "One cell of this glass, which learned potentials quenched from the melt and DFT then relaxed. One cell's values scatter about the glass's. Springs kept the hot anions from pairing. So fast a quench leaves more disorder than a real glass has, and the composition may really crystallise or unmix. VASP then calculated the cells in r²SCAN+rVV10 at one k-point, without spin. A cell counts as relaxed if no force is over 0.15 eV/Å. A learned potential proposes how the ions follow a strain or a field, and directions in which it slides are pinned. That can leave one cell's modulus a fifth too high. The moduli are Voigt's averages, an upper bound. Neighbours are counted within 1.32 times the cation's usual distance to its three nearest anions, and their means are over the cations. The mean bond length averages each kind of bond's median. The formation energy is from the elements' crystals and molecules, whose runs had their own cutoff and k-meshes, with no correction. The electrons' responses are plain r²SCAN's. The spectrum is of independent electrons on a finer mesh, with the empty bands raised by HSE06's shift. Tauc's line is fitted where α is 30,000 to 200,000 per cm, and no gap is given where it ends well below the cells' lowest transitions. The index is at 633 nm, from ε∞ in a finite field, with that spectrum's dispersion.", "check_against_measurements": {"summary": "Against measurements on dense films and bulk glasses of oxides and oxynitrides, this method's mean error, and its root-mean-square error in a change, were: density 1% low and 5% (45 cases); Young's modulus 18% low and 21% (29 cases); index 1% high and 3% (34 cases); dielectric constant κ 3% low and 37% (76 cases); Tauc gap 13% low and 23% (31 cases, and 1 with no value). Over amorphous materials of all sorts, they were 1% high and 2% for 50 bond lengths, and 1% high and 13% for 53 coordination numbers. No formation energy or thermal conductivity was compared.", "properties": {"density": {"bar": "met", "least_change_taken_as_resolved": "12%"}, "Young's modulus": {"bar": "missed, with an error in a change of 21% (23% among films), against a bar of 11% and 64% for predicting no change", "least_change_taken_as_resolved": "26%"}, "refractive index": {"bar": "missed, with an error in a change of 4.1% among films, against a bar of 3.5% and 19% for predicting no change", "least_change_taken_as_resolved": "7%"}, "dielectric constant κ": {"bar": "missed, with an error in a change of 37% (45% among films), against a bar of 15% and 90% for predicting no change", "least_change_taken_as_resolved": "57%"}, "Tauc gap": {"bar": "missed, with an error in a change of 23%, against a bar of 9% and 39% for predicting no change", "least_change_taken_as_resolved": "26%"}, "mean bond length": {"bar": "missed, with an error in a change of 2.7% among films, against a bar of 2% and 22% for predicting no change", "least_change_taken_as_resolved": "4%"}, "mean coordination number": {"bar": "missed, with an error in a change of 13% (15% among films), against a bar of 10% and 69% for predicting no change", "least_change_taken_as_resolved": "17%"}}}, "atoms_in_the_cell": {"Hf": 22, "N": 8, "O": 58, "Si": 7, "Zr": 6}, "density_g_per_cm3": 7.485, "youngs_modulus_gpa": 137.322, "mean_coordination": 5.829, "mean_bond_length_angstrom": 2.051, "formation_energy_ev_per_atom": -3.297, "static_dielectric_constant": 15.64, "refractive_index": 2.081, "tauc_gap_ev": 4.545, "bulk_modulus_gpa": 120.573, "shear_modulus_gpa": 52.406, "electronic_dielectric_constant": 4.182, "hse06_gap_between_levels_at_gamma_ev": 4.566, "failures": [], "structure_from_the_learned_potential": {"cubic_cell_side_angstrom": 10.87, "positions_angstrom": {"Hf": [[9.839, 0.465, 5.169], [5.244, 8.724, 1.474], [9.522, 6.266, 6.645], [1.798, 9.704, 3.642], [6.441, 5.363, 3.008], [0.479, 4.239, 1.363], [7.992, 0.685, 2.329], [8.156, 3.855, 8.147], [9.755, 3.787, 4.357], [6.628, 2.702, 4.887], [0.733, 1.079, 1.733], [4.477, 0.339, 4.554], [7.823, 8.468, 3.685], [4.01, 2.672, 2.152], [2.458, 9.535, 10.723], [10.64, 6.927, 3.789], [3.611, 4.326, 5.63], [7.043, 7.644, 9.132], [0.355, 3.316, 7.478], [5.041, 2.287, 7.781], [0.004, 6.707, 9.444], [9.864, 9.578, 7.792]], "N": [[5.944, 7.365, 3.049], [7.416, 5.45, 1.12], [9.032, 7.394, 4.911], [10.55, 7.643, 7.714], [0.466, 0.405, 3.694], [9.741, 0.203, 1.326], [8.857, 7.584, 10.38], [4.106, 9.365, 3.525]], "O": [[2.992, 3.601, 3.826], [6.826, 2.912, 6.948], [7.983, 8.707, 7.731], [3.839, 1.701, 9.369], [7.957, 2.605, 1.811], [2.549, 0.169, 5.197], [10.267, 5.17, 2.812], [0.474, 2.891, 2.968], [4.251, 4.287, 7.716], [5.458, 4.491, 4.716], [0.243, 8.537, 2.663], [1.746, 10.145, 1.644], [6.125, 0.643, 8.408], [4.193, 10.29, 0.756], [8.52, 1.926, 4.237], [7.844, 4.358, 4.053], [7.446, 0.732, 0.059], [4.513, 10.398, 6.568], [2.381, 5.781, 6.277], [5.257, 2.0, 0.643], [2.406, 2.621, 0.744], [8.571, 0.032, 6.751], [5.54, 8.641, 7.889], [9.729, 2.244, 8.313], [3.016, 1.132, 3.012], [7.962, 5.882, 8.01], [8.709, 10.219, 3.853], [3.935, 4.975, 10.414], [10.837, 5.408, 5.239], [2.044, 5.465, 1.268], [8.345, 3.286, 10.07], [10.14, 5.56, 0.324], [6.318, 8.772, 5.132], [8.931, 7.513, 2.07], [6.0, 3.713, 9.29], [5.548, 6.345, 9.044], [9.822, 10.364, 9.629], [3.543, 7.62, 0.544], [10.518, 5.004, 8.313], [0.153, 10.312, 6.391], [0.711, 8.468, 10.572], [6.19, 8.939, 10.563], [2.884, 8.321, 7.06], [1.957, 6.397, 9.646], [2.08, 3.105, 6.32], [5.513, 1.823, 3.36], [5.237, 4.265, 1.942], [3.566, 9.83, 9.071], [6.405, 0.622, 5.309], [1.632, 0.55, 10.369], [4.507, 2.297, 5.853], [9.163, 4.09, 6.388], [1.53, 2.9, 9.04], [1.563, 7.857, 4.752], [10.698, 2.538, 0.436], [4.126, 7.095, 5.121], [10.75, 2.313, 5.573], [6.792, 9.865, 2.212]], "Si": [[4.055, 9.261, 7.65], [2.362, 1.985, 10.048], [2.894, 6.146, 0.058], [8.734, 6.397, 0.768], [4.877, 4.927, 9.091], [2.642, 7.281, 5.853], [5.02, 8.152, 4.284]], "Zr": [[6.692, 10.138, 6.823], [10.013, 9.062, 0.776], [5.563, 0.301, 10.355], [1.764, 1.965, 4.599], [9.324, 1.412, 10.267], [6.807, 3.489, 0.519]]}}, "structure_relaxed_by_dft": {"cubic_cell_side_angstrom": 10.821, "positions_angstrom": {"Hf": [[9.812, 0.47, 5.153], [5.253, 8.622, 1.431], [9.418, 6.24, 6.633], [1.755, 9.634, 3.699], [6.437, 5.366, 2.998], [0.492, 4.222, 1.364], [7.923, 0.722, 2.341], [8.057, 3.769, 8.105], [9.727, 3.766, 4.339], [6.61, 2.723, 4.839], [0.742, 1.073, 1.74], [4.477, 0.346, 4.473], [7.755, 8.459, 3.677], [4.003, 2.715, 2.135], [2.455, 9.458, 10.762], [10.572, 6.893, 3.79], [3.604, 4.374, 5.599], [6.959, 7.554, 9.012], [0.343, 3.314, 7.444], [4.926, 2.035, 7.577], [0.011, 6.653, 9.411], [9.829, 9.504, 7.759]], "N": [[5.908, 7.344, 3.059], [7.318, 5.493, 1.05], [8.947, 7.364, 4.897], [10.53, 7.585, 7.672], [0.482, 0.434, 3.698], [9.698, 0.224, 1.335], [8.811, 7.565, 10.294], [4.006, 9.283, 3.547]], "O": [[2.969, 3.661, 3.788], [6.708, 2.839, 6.887], [7.954, 8.598, 7.624], [3.84, 1.65, 9.308], [7.965, 2.631, 1.766], [2.565, 0.175, 5.186], [10.23, 5.141, 2.82], [0.502, 2.888, 2.96], [4.249, 4.09, 7.635], [5.462, 4.51, 4.694], [0.21, 8.514, 2.679], [1.775, 10.105, 1.709], [6.213, 0.644, 8.426], [4.212, 10.215, 0.801], [8.494, 1.93, 4.213], [7.83, 4.336, 3.992], [7.419, 0.714, 0.108], [4.468, 10.673, 6.748], [2.373, 5.781, 6.417], [5.227, 2.03, 0.626], [2.424, 2.604, 0.731], [8.562, 0.046, 6.761], [5.495, 8.68, 7.818], [9.668, 2.211, 8.256], [3.084, 1.168, 3.031], [7.885, 5.816, 8.012], [8.649, 10.204, 3.854], [3.966, 4.895, 10.334], [10.766, 5.388, 5.26], [2.092, 5.404, 1.272], [8.343, 3.271, 10.034], [10.094, 5.554, 0.358], [6.206, 8.785, 5.127], [8.856, 7.48, 2.071], [6.056, 3.722, 9.234], [5.406, 6.312, 8.807], [9.789, 10.3, 9.6], [3.561, 7.542, 0.529], [10.426, 4.97, 8.293], [0.163, 10.171, 6.313], [0.729, 8.388, 10.573], [6.169, 8.831, 10.484], [2.911, 8.441, 6.927], [1.96, 6.31, 9.595], [2.08, 3.14, 6.291], [5.584, 1.791, 3.273], [5.223, 4.285, 1.939], [3.531, 9.784, 9.105], [6.377, 0.638, 5.297], [1.631, 0.522, 10.368], [4.425, 2.295, 5.639], [9.056, 4.058, 6.347], [1.522, 2.847, 8.982], [1.523, 7.765, 4.759], [10.68, 2.546, 0.426], [4.073, 6.978, 5.097], [10.716, 2.306, 5.571], [6.751, 9.82, 2.193]], "Si": [[4.023, 9.352, 7.652], [2.365, 1.947, 9.996], [2.925, 6.067, 0.037], [8.674, 6.402, 0.736], [4.863, 4.834, 8.967], [2.611, 7.251, 5.879], [4.948, 8.084, 4.273]], "Zr": [[6.701, 10.128, 6.804], [9.939, 9.039, 0.759], [5.548, 0.317, 10.34], [1.805, 1.981, 4.598], [9.293, 1.42, 10.243], [6.769, 3.513, 0.486]]}}, "run_times": ["melt and quench on the learned potential PET-MAD-S 1.6 (with VASP's single points, to correct its pressure), 6 runs (101 to 104 atoms): 4,909 to 7,482 s each on 4 vCPUs (AMD EPYC).", "r²SCAN+rVV10 relaxation in VASP, 6 runs (101 to 104 atoms): 464 to 1,218 s each on 16 vCPUs (AMD EPYC, Intel Xeon).", "r²SCAN response to a field in VASP, 4 runs (101 atoms): 1,253 to 2,222 s each on 16 vCPUs (AMD EPYC).", "r²SCAN+rVV10 force constants in VASP, 4 runs (101 atoms): 507 to 904 s each on 16 vCPUs (AMD EPYC, Intel Xeon).", "r²SCAN+rVV10 elastic constants in VASP, 6 runs (101 to 104 atoms): 800 to 1,381 s each on 16 vCPUs (AMD EPYC, Intel Xeon).", "HSE06 levels in VASP, 4 runs (101 atoms): 182 to 347 s each on 16 vCPUs (AMD EPYC).", "r²SCAN optical spectrum in VASP, 4 runs (101 atoms): 471 to 1,049 s each on 16 vCPUs (AMD EPYC, Intel Xeon)."]}